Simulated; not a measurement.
{"material": "amorphous Y₀.₉Hf₀.₁O₁.₅₅ on SiGe₃", "family": "amorphous insulators on silicon, germanium and other cubic channels", "design": {"channel": "SiGe3", "host": "Y", "guest": "Hf", "share": 0.1, "nitrogen": 0}, "what": "one cell of amorphous Y₀.₉Hf₀.₁O₁.₅₅", "formula": "Hf4Y36O62", "method": "Quenched from the melt with the learned potential PET-MAD, which also gave the vibrations, and relaxed with its cell in r²SCAN (our DFT code). The gap with vibrations is from one snapshot, so its difference from the gap at rest is noisy. A gap is at Γ. It passes over one filled level for every 20 anions, and up to as many empty ones that are spread over fewer than ten atoms. The optical permittivity is from r²SCAN in VASP.", "check_against_measurements": {"summary": "This method failed its check, against internal photoemission from one group on 12 channels and photoemission from seven groups on silicon. Between channels, a change in the insulator's conduction edge over the channel's valence edge was 0.68 eV off (root mean square), where 0.5 was allowed and predicting no change gives 0.70. A change of insulator was 0.69 eV off for electrons, against 0.64, and 0.87 for holes, against 0.92. Without silica, both were about twice as far off as predicting no change. Against internal photoemission, the conduction edges of insulators other than silica lay 0.5 eV too low on silicon, on average, and 0.5 eV too high on germanium. Barriers for holes were 0.7 eV too high on average, and Al₂O₃'s and HfO₂'s on silicon 0.9 to 2.3 eV too high. Nine of the alloy channels weren't compared, SiGe among them. The channel's gap, which the barrier for electrons subtracts, is unchecked, as are the density, the permittivity and the bonds.", "properties": {}}, "caveats": ["By our own rule, a cell is partly crystallised if its cations' strongest Bragg peak is over half a perfect crystal's. Glassy ones have 0.15 to 0.4 of it, and some lie between.", "The hybrid's gaps of these glasses can miss those of real films by about 2 eV either way. Silica's is 9.9 eV against a measured 8.9 (Afanas'ev and Stesmans, 2000)."], "quench_ps": 13.8, "partly_crystallised": true, "density_g_cm3": 5.536, "optical_permittivity_zz": 3.864, "gap_ev": {"r2scan": 4.423, "hse06": 5.398, "dielectric_dependent_pbe0": 6.21, "dielectric_dependent_pbe0_with_vibrations": 5.96}, "cations": {"Hf": {"anions_around": 6.0, "median_bond_angstrom": 2.082}, "Y": {"anions_around": 6.361, "median_bond_angstrom": 2.296}}, "largest_force_left_ev_angstrom": 0.014, "structure_from_learned_potential": {"lattice_angstrom": [[11.413, 0.0, 0.0], [0.0, 11.413, 0.0], [0.0, 0.0, 11.413]], "sites_fractional": [["O", 0.9833, 0.1515, 0.2833], ["Y", 0.8042, 0.4667, 0.5587], ["Y", 0.812, 0.2532, 0.869], ["O", 0.6064, 0.4964, 0.3488], ["Y", 0.1193, 0.0181, 0.237], ["O", 0.9787, 0.1198, 0.5632], ["O", 0.46, 0.0469, 0.6566], ["Y", 0.8127, 0.0653, 0.1524], ["O", 0.1311, 0.42, 0.7868], ["O", 0.8758, 0.3825, 0.7155], ["Y", 0.4647, 0.5099, 0.1827], ["O", 0.5921, 0.8061, 0.5465], ["O", 0.7284, 0.1111, 0.7575], ["O", 0.1101, 0.6883, 0.2225], ["Y", 0.8548, 0.1851, 0.4364], ["Y", 0.6, 0.1668, 0.6043], ["O", 0.3629, 0.3462, 0.0336], ["O", 0.4924, 0.181, 0.4331], ["Y", 0.2494, 0.7695, 0.3819], ["O", 0.8747, 0.4665, 0.9658], ["O", 0.2295, 0.028, 0.8598], ["Y", 0.8914, 0.0024, 0.7034], ["O", 0.2599, 0.8131, 0.9813], ["Y", 0.9432, 0.7964, 0.2855], ["O", 0.5712, 0.9351, 0.3159], ["O", 0.1646, 0.5783, 0.023], ["O", 0.2174, 0.1815, 0.6188], ["O", 0.3942, 0.3698, 0.308], ["O", 0.7043, 0.3066, 0.5012], ["O", 0.0663, 0.9011, 0.6515], ["Y", 0.3442, 0.9923, 0.0286], ["Y", 0.5401, 0.4575, 0.7356], ["Y", 0.5376, 0.239, 0.0234], ["O", 0.8604, 0.6219, 0.6691], ["O", 0.6868, 0.7375, 0.3424], ["O", 0.9023, 0.4645, 0.2236], ["O", 0.7357, 0.9107, 0.0579], ["Y", 0.1441, 0.8252, 0.8191], ["O", 0.9769, 0.1736, 0.7962], ["Y", 0.0518, 0.2927, 0.6488], ["Y", 0.2447, 0.5862, 0.6328], ["O", 0.3117, 0.77, 0.7448], ["O", 0.9896, 0.9407, 0.8798], ["O", 0.371, 0.6853, 0.5196], ["O", 0.3135, 0.9281, 0.4756], ["Y", 0.3497, 0.1463, 0.7607], ["Hf", 0.7046, 0.9005, 0.4377], ["O", 0.622, 0.6258, 0.1279], ["Y", 0.6995, 0.7368, 0.7037], ["Y", 0.4248, 0.862, 0.6247], ["Y", 0.2784, 0.2647, 0.1902], ["O", 0.4361, 0.1331, 0.1642], ["Y", 0.9843, 0.7374, 0.5713], ["Y", 0.9704, 0.5378, 0.8038], ["O", 0.6285, 0.5594, 0.5993], ["Y", 0.1447, 0.0239, 0.5268], ["O", 0.0796, 0.893, 0.3854], ["O", 0.4651, 0.1002, 0.9105], ["Y", 0.6884, 0.5065, 0.9874], ["Y", 0.4428, 0.7222, 0.8839], ["O", 0.11, 0.3697, 0.2166], ["O", 0.1334, 0.6512, 0.478], ["O", 0.7026, 0.1396, 0.0046], ["O", 0.8244, 0.8529, 0.5733], ["Y", 0.7564, 0.5797, 0.2666], ["Y", 0.6293, 0.9803, 0.8935], ["O", 0.7764, 0.2356, 0.2581], ["O", 0.385, 0.6017, 0.0304], ["Hf", 0.2588, 0.7041, 0.115], ["O", 0.281, 0.8976, 0.2116], ["Y", 0.2703, 0.466, 0.9203], ["Y", 0.9912, 0.5774, 0.0871], ["Y", 0.0681, 0.0977, 0.9432], ["Hf", 0.9496, 0.2965, 0.1916], ["Y", 0.5997, 0.3049, 0.3276], ["Y", 0.5411, 0.6457, 0.4511], ["O", 0.6317, 0.3558, 0.8753], ["O", 0.8585, 0.7101, 0.1343], ["O", 0.4972, 0.8672, 0.0184], ["O", 0.9529, 0.365, 0.475], ["Y", 0.4117, 0.0336, 0.3341], ["O", 0.192, 0.1173, 0.0912], ["O", 0.9775, 0.6994, 0.9281], ["Y", 0.0655, 0.4942, 0.3834], ["O", 0.9045, 0.628, 0.406], ["O", 0.3722, 0.6689, 0.2584], ["O", 0.2397, 0.1432, 0.3556], ["O", 0.449, 0.2999, 0.6584], ["Hf", 0.8857, 0.8377, 0.9815], ["O", 0.7853, 0.8606, 0.8328], ["O", 0.6073, 0.3856, 0.1304], ["O", 0.5494, 0.8407, 0.7779], ["O", 0.195, 0.4213, 0.5228], ["Y", 0.6089, 0.8158, 0.1656], ["O", 0.9756, 0.9411, 0.1155], ["O", 0.7211, 0.0617, 0.5034], ["Y", 0.328, 0.2844, 0.4879], ["O", 0.6143, 0.6109, 0.8467], ["O", 0.3765, 0.5381, 0.7799], ["O", 0.8227, 0.9444, 0.3112], ["O", 0.0934, 0.6635, 0.7175], ["O", 0.9308, 0.2099, 0.0426]]}, "structure_after_r2scan": {"lattice_angstrom": [[11.395, -0.297, 0.04], [-0.297, 11.339, 0.316], [0.04, 0.316, 11.407]], "sites_fractional": [["O", 0.013, 0.2138, 0.2695], ["Y", 0.806, 0.4671, 0.5634], ["Y", 0.8151, 0.2465, 0.8693], ["O", 0.6152, 0.5042, 0.343], ["Y", 0.1008, 0.0494, 0.2561], ["O", 0.9868, 0.1201, 0.5449], ["O", 0.4636, 0.0449, 0.6664], ["Y", 0.8001, 0.071, 0.1451], ["O", 0.1303, 0.4178, 0.7743], ["O", 0.8805, 0.3757, 0.7221], ["Y", 0.4799, 0.5199, 0.1874], ["O", 0.5939, 0.806, 0.5441], ["O", 0.7183, 0.1168, 0.754], ["O", 0.173, 0.6557, 0.2376], ["Y", 0.8678, 0.1997, 0.4168], ["Y", 0.6019, 0.1754, 0.5994], ["O", 0.3555, 0.3231, 0.9966], ["O", 0.4963, 0.186, 0.4286], ["Y", 0.2536, 0.7701, 0.3958], ["O", 0.8773, 0.4152, 0.9894], ["O", 0.2224, 0.0252, 0.865], ["Y", 0.8743, 0.0097, 0.6799], ["O", 0.2229, 0.8183, 0.0115], ["Y", 0.9227, 0.8314, 0.2884], ["O", 0.583, 0.952, 0.3129], ["O", 0.1107, 0.6046, 0.9358], ["O", 0.221, 0.1787, 0.6195], ["O", 0.386, 0.3753, 0.2936], ["O", 0.7144, 0.3083, 0.4816], ["O", 0.0559, 0.9019, 0.6658], ["Y", 0.3306, 0.9986, 0.0317], ["Y", 0.5274, 0.4526, 0.745], ["Y", 0.5342, 0.2411, 0.0142], ["O", 0.8553, 0.6178, 0.6729], ["O", 0.7256, 0.7616, 0.3306], ["O", 0.9359, 0.4745, 0.23], ["O", 0.7253, 0.9012, 0.0579], ["Y", 0.1445, 0.8071, 0.8287], ["O", 0.9703, 0.1463, 0.7941], ["Y", 0.0525, 0.2869, 0.6498], ["Y", 0.2348, 0.5729, 0.6455], ["O", 0.3132, 0.765, 0.7573], ["O", 0.9965, 0.8818, 0.921], ["O", 0.3736, 0.6775, 0.5278], ["O", 0.3154, 0.9277, 0.486], ["Y", 0.3495, 0.1461, 0.7621], ["Hf", 0.7088, 0.9161, 0.4409], ["O", 0.6468, 0.6339, 0.1204], ["Y", 0.7037, 0.7288, 0.7119], ["Y", 0.4308, 0.8587, 0.6314], ["Y", 0.2771, 0.2687, 0.1695], ["O", 0.4276, 0.1399, 0.1613], ["Y", 0.9831, 0.7386, 0.5727], ["Y", 0.9654, 0.5318, 0.8149], ["O", 0.6254, 0.5517, 0.6028], ["Y", 0.1485, 0.0197, 0.5393], ["O", 0.0785, 0.8885, 0.3914], ["O", 0.4627, 0.0904, 0.9125], ["Y", 0.7042, 0.5089, 0.9818], ["Y", 0.4412, 0.7002, 0.8865], ["O", 0.1206, 0.3928, 0.1005], ["O", 0.1311, 0.6503, 0.4894], ["O", 0.6897, 0.1347, 0.9999], ["O", 0.8255, 0.8497, 0.5647], ["Y", 0.7803, 0.5862, 0.2661], ["Y", 0.6252, 0.9875, 0.8793], ["O", 0.7811, 0.2447, 0.2371], ["O", 0.3563, 0.5937, 0.0512], ["Hf", 0.3089, 0.7412, 0.1361], ["O", 0.3012, 0.8977, 0.2293], ["Y", 0.237, 0.4584, 0.9303], ["Y", 0.0454, 0.5972, 0.1059], ["Y", 0.0537, 0.0626, 0.9531], ["Hf", 0.9516, 0.3229, 0.1378], ["Y", 0.6102, 0.3085, 0.3162], ["Y", 0.5432, 0.6457, 0.4535], ["O", 0.638, 0.3566, 0.8719], ["O", 0.9008, 0.7132, 0.1424], ["O", 0.4572, 0.8341, 0.0434], ["O", 0.9563, 0.3671, 0.4911], ["Y", 0.4123, 0.0382, 0.3336], ["O", 0.1856, 0.1092, 0.0938], ["O", 0.8413, 0.6492, 0.9153], ["Y", 0.065, 0.5013, 0.3949], ["O", 0.9007, 0.6119, 0.4211], ["O", 0.4398, 0.6936, 0.2724], ["O", 0.2449, 0.146, 0.3574], ["O", 0.4522, 0.2988, 0.6511], ["Hf", 0.8503, 0.8072, 0.9779], ["O", 0.7818, 0.877, 0.8215], ["O", 0.5989, 0.3892, 0.1243], ["O", 0.5504, 0.8315, 0.7853], ["O", 0.2005, 0.4194, 0.5189], ["Y", 0.5939, 0.8116, 0.1803], ["O", 0.9678, 0.9626, 0.1412], ["O", 0.7336, 0.0654, 0.5229], ["Y", 0.3298, 0.287, 0.4799], ["O", 0.5999, 0.6027, 0.8489], ["O", 0.3655, 0.5311, 0.7938], ["O", 0.8393, 0.9941, 0.3305], ["O", 0.0847, 0.6615, 0.715], ["O", 0.9259, 0.1845, 0.0321]]}, "run_times": ["r²SCAN and HSE06 on the channel's crystal in our DFT code (8 atoms): 227 s on 16 vCPUs (AMD EPYC).", "melt, quench and vibrations of the glass with PET-MAD, 6 runs (102 atoms): 1,525 to 1,653 s each on 4 vCPUs (AMD EPYC).", "r²SCAN relaxation of the glass in our DFT code, 6 runs (102 atoms): 103 to 610 s each on 16 vCPUs (AMD EPYC, Intel Xeon).", "levels of the glass in our DFT code, once with HSE06 and twice with dielectric-dependent PBE0, 6 runs (102 atoms): 237 to 523 s each on 16 vCPUs (AMD EPYC).", "melt and quench of the insulator on the channel with PET-MAD, 10 runs (224 atoms): 511 to 1,860 s each on 16 vCPUs (AMD EPYC, Intel Xeon).", "r²SCAN relaxation of the stack in our DFT code, 10 runs (224 atoms): 232 to 543 s each on 16 vCPUs (AMD EPYC, Intel Xeon)."]}